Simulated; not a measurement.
{"formula": "Rb2LiDyBr6", "space_group": "Fm-3m", "property": "refractive index and optical absorption", "method": {"name": "r²SCAN+rVV10 by independent particles, moved to HSE06's gap, without excitons, local fields, phonons or spin–orbit coupling", "program": "our DFT code"}, "notes": ["The 4f electrons of Dy are held in the core, so every transition from or to them is missing, and the real crystal can absorb light below these onsets.", "The onsets rest on HSE06's gap, which is too narrow in such halides, and leave out excitons, which lower a real edge and so take back part of that error. In our tests on five, that gap lay from 1.5 eV under the measured edge of absorption to 0.3 above it.", "The remaining notes are on the crystal's structure and ground state.", "Dy is calculated as trivalent, with its 4f electrons held in the core, so their moment and levels are left out. Its PAW file is pslibrary's, regenerated with an added f projector that was set by agreement with VASP.", "The gap in r²SCAN+rVV10 is usually too narrow, but the 4f levels that are left out, above all Pr's and Tb's, can really lie inside a wide gap, and make the real one narrower still."], "structure": {"cell": {"a": 10.848}, "sites": [["Rb", "8c", 0.25, 0.25, 0.25], ["Li", "4a", 0, 0, 0], ["Dy", "4b", 0.5, 0.5, 0.5], ["Br", "24e", 0.246, 0, 0]], "relaxed_in": "r²SCAN+rVV10", "starting_structure": "a calculated one from the Materials Project"}, "values": {"refractive_index_at_long_wavelengths": 1.78, "electronic_permittivity": 3.18, "refractive_index_at_589_nm": 1.82, "abbe_number": 32, "onset_of_direct_absorption_at_1_per_μm_eV": 5.52, "onset_above_band_gap_eV": 0.16, "onset_of_direct_absorption_at_10_per_μm_eV": 5.75, "direct_absorption_at_589_nm_per_μm": 0, "efficiency_of_an_ideal_solar_cell_0.5_μm_thick_by_direct_absorption_percent": 0.0}, "ground_state": {"method": "r²SCAN+rVV10", "program": "our DFT code", "energy_above_hull_meV_per_atom": 11, "magnetic_order_without_4f_moments": "none"}, "notes_on_the_results": {"notes": ["Every transition is moved up by 0.72 eV, which makes the least direct gap 5.37 eV, as in HSE06. That is also its band gap.", "The transition across r²SCAN+rVV10's least direct gap, at Γ, is forbidden or nearly so: its Kane energy 2|p|²/m is under 0.01 eV. The first transition at that point whose mean Kane energy is 1 eV or more lies 0.33 eV higher.", "Up to 12 eV, the mean ε₂, smoothed, has peaks of 4.9 at 6.1 eV, 6.4 at 8.8 eV and 3.6 at 10.3 eV."], "on_the_method": {"known_error": "We have no test with 4f electrons held in the core, and in our tests on 54 other crystals with direct gaps over 1.2 eV, it missed the refractive index measured below the gap by 3% on average."}}, "run_times": {"this_property": ["Our DFT code, HSE06 single point with band energies (10 atoms, 16 k-points, bands at 2 k-points): 36 s on 16 vCPUs (AMD EPYC).", "Our DFT code, r²SCAN+rVV10 single point with independent-particle optics, 2 runs (10 atoms, 4×4×4 k-mesh): 20 s (1 k-point for the optics, 36 empty bands) and 64 s (61 empty bands) on 4 vCPUs (AMD EPYC).", "Together these used 15 vCPU-minutes."]}}